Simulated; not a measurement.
{"formula": "MgZn6Ga6", "space_group": "Immm", "property": "optical response and colour of a metal", "method": {"name": "r²SCAN", "program": "dft", "known_error": "In our tests on 21 metals, its reflectance near 633 nm missed the measured one by 4 percentage points in the median, but by 19 to 28 in copper, TiN and AuAl₂, and in an earlier test by 38 in VN."}, "notes": ["The spectrum is that of independent particles, without local fields or spin–orbit coupling. The free electrons' damping isn't calculated, but taken as 0.1 eV. The transitions between bands are smeared by 0.1 eV, and their lifetimes, which would smooth peaks and dips, are left out.", "A reflectance is a flat surface's at normal incidence, and the colour is that of its mirror reflection in daylight. They and ε are means over polarisations. The film is free-standing and has that mean ε, and the sunlight is AM1.5G. The sphere is far smaller than the wavelength, and a value for a range is a mean over photon energy.", "The lowest plasmon is taken as the first energy at which ε₁ rises through zero with an ε₂ under 2, or under 5 if that zero is sharp. The strongest peak of energy loss can lie far higher. Over 8 eV ε₁ often grazes zero, so the plasmon can be many eV wide, and another zero could have counted. Its energy hasn't been tested against measurement."], "structure": {"cell": {"a": 5.188, "b": 8.928, "c": 9.303}, "sites": [["Mg", "2a", 0, 0, 0], ["Zn", "4j", 0.5, 0, 0.265], ["Zn", "8k", 0.25, 0.25, 0.25], ["Ga", "4g", 0, 0.3219, 0], ["Ga", "4h", 0, 0.3449, 0.5], ["Ga", "4i", 0, 0, 0.3601]], "relaxed_in": "r²SCAN", "starting_structure": "a calculated one from the Alexandria database"}, "values": {"unscreened_plasma_energy_of_free_electrons_eV": 6.71, "least_unscreened_plasma_energy_over_polarisations_eV": 5.91, "polarisation_of_plasmon_and_onset": "along c", "lowest_plasmon_eV": 13.25, "interband_onset_eV": null, "reflectance_percent": {"450 nm": 86, "550 nm": 86, "633 nm": 86, "650 nm": 86}, "permittivity_at_633_nm": {"ε1": -47, "ε2": 31}, "interband_ε2": {"0.5 eV": 203, "0.75 eV": 184, "1 eV": 122, "1.25 eV": 78, "1.5 eV": 57, "2 eV": 29, "3 eV": 8.9, "5 eV": 1.7}, "plasmonic_quality_−ε1/ε2_at_633_nm": 1.5, "colour_CIELAB": {"L*": 94, "a*": 0, "b*": 0, "C*": 0}, "sunlight_absorbed_by_an_opaque_piece_percent": 14, "daylight_through_a_10_nm_film_percent": 9, "width_of_hyperbolic_range_eV": 0.0, "absorption_of_a_small_sphere_in_water_um2_per_um3": {"400 to 700 nm": 4.0, "700 to 1350 nm": 1.2}, "mean_interband_ε2_from_800_to_2500_nm": 125}, "ground_state": {"method": "r²SCAN", "program": "dft", "energy_above_hull_meV_per_atom": 97, "magnetic_order": "none"}, "notes_on_the_results": {"notes": ["The free electrons' plasma energy is 6.71 eV (6.6 along a, 5.9 along b and 7.5 along c). The plasmon is given for light polarised along c, where the crystal conducts best. With the transitions between bands, the lowest plasmon lies at 13.25 eV, where that polarisation's ε₁ rises through zero and ε₂, with the free electrons' part, is 0.35.", "For light polarised along c, the ε₂ of the transitions between bands is already over 1 at 0.3 eV, the lowest energy that is looked at, so no onset is given. A clear window, in which it stays under 1 just above the plasmon, is looked for only where the plasmon lies under 5 eV.", "At 633 nm, depending on the polarisation, it reflects 85% along a, 85% along b and 87% along c, a contrast of 2 points.", "The absorption of a small sphere of it in water has no strong, clear peak between 0.5 and 5 eV, but rises to 43 μm² per μm³ by 5 eV. The sphere's plasmon needs ε₁ near −3.5 and a small ε₂."]}, "run_times": {"this_property": ["r²SCAN single point with independent-particle optics (13 atoms, 320 k-points, 80-point k-mesh for the optics, 148 bands, k·p interpolation between the k-points): 1.8 min on 4 vCPUs (AMD EPYC)."]}}